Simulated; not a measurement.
{"formula": "Ca2SnO4", "space_group": "Pbam", "property": "infrared spectrum", "method": {"name": "r²SCAN, from the harmonic vibrations at Γ and the Born charges", "program": "dft", "known_error": "In our tests of r²SCAN on 200 measured infrared and Raman lines of 41 crystals, half of the frequencies were within 1.6% and nine in ten within 7%, soft ones worst, but no intensity was compared with a measurement."}, "notes": ["By symmetry, the optical modes are 6Ag + 6B1g + 3B2g + 3B3g, seen in Raman spectra alone; 3B1u + 7B2u + 7B3u, seen in infrared spectra alone; and 4Au, seen in neither.", "The lines are at their harmonic, transverse frequencies. Stability away from Γ wasn't calculated. Only some are described one by one, mostly the strongest. Intensities are areas, averaged over directions and for a mole of the formula as it's written. A relative one has the largest as 100, and is null where symmetry forbids the line. Brackets give the direction of the field that is absorbed. Only the main shares of the kinetic energy are given. A line with no motion named may still stretch bonds.", "The values leave out spin–orbit coupling.", "The remaining notes are on the crystal's structure and ground state.", "The gap in r²SCAN is typically 20 to 30% too narrow, by our tests."], "values": {"infrared_active_lines": 17, "strongest_line_cm-1": 345, "its_intensity_km_per_mol": 1634, "total_intensity_km_per_mol": 4567, "highest_polar_longitudinal_frequency_cm-1": 654, "lines": [{"frequency_cm-1": 107, "symmetry": "Au", "relative_intensity": null, "raman_active": false, "kinetic_energy": "Sn 88%"}, {"frequency_cm-1": 220, "symmetry": "B2u (∥ b)", "relative_intensity": 21, "raman_active": false, "kinetic_energy": "Ca 60%, Sn 25%"}, {"frequency_cm-1": 307, "symmetry": "B2u (∥ b)", "relative_intensity": 14, "raman_active": false, "kinetic_energy": "O 44%, Ca 41%, Sn 16%"}, {"frequency_cm-1": 345, "symmetry": "B1u (∥ c)", "relative_intensity": 100, "raman_active": false, "kinetic_energy": "O 74%, Ca 18%", "motion": "stretches Sn–O"}, {"frequency_cm-1": 363, "symmetry": "B3u (∥ a)", "relative_intensity": 28, "raman_active": false, "kinetic_energy": "O 88%"}, {"frequency_cm-1": 376, "symmetry": "B3u (∥ a)", "relative_intensity": 33, "raman_active": false, "kinetic_energy": "O 76%, Sn 24%"}, {"frequency_cm-1": 423, "symmetry": "B2u (∥ b)", "relative_intensity": 20, "raman_active": false, "kinetic_energy": "O 78%, Sn 17%", "motion": "stretches Sn–O"}, {"frequency_cm-1": 473, "symmetry": "B3u (∥ a)", "relative_intensity": 20, "raman_active": false, "kinetic_energy": "O 89%", "motion": "stretches Sn–O"}, {"frequency_cm-1": 570, "symmetry": "B2u (∥ b)", "relative_intensity": 18, "raman_active": false, "kinetic_energy": "O 90%", "motion": "stretches Sn–O"}, {"frequency_cm-1": 623, "symmetry": "B1g", "relative_intensity": null, "raman_active": true, "kinetic_energy": "O 94%", "motion": "stretches Sn–O"}], "all_absorbing_lines_cm-1": [114, 147, 162, 168, 220, 249, 307, 345, 363, 376, 383, 418, 423, 473, 473, 570, 614], "their_relative_intensities": [3, 0, 1, 1, 21, 10, 14, 100, 28, 33, 9, 0, 20, 0, 20, 18, 0]}, "structure": {"cell": {"a": 5.745, "b": 9.714, "c": 3.266}, "sites": [["Ca", "4g", 0.0703, 0.3183, 0], ["Sn", "2b", 0, 0, 0.5], ["O", "4g", 0.2274, 0.0484, 0], ["O", "4h", 0.1356, 0.8072, 0.5]], "relaxed_in": "r²SCAN", "starting_structure": "a measured one from the Crystallography Open Database"}, "ground_state": {"method": "r²SCAN", "program": "dft", "energy_above_hull_meV_per_atom": 0, "magnetic_order": "none"}, "notes_on_the_results": {"notes": ["The Born charges, as means over directions and each element's atoms, are 2.37 for Ca, 3.81 for Sn and −2.14 for O."]}, "run_times": {"this_property": ["r²SCAN DFPT Γ-point phonons, permittivity and Born charges with their ground state (14 atoms, 60 k-points, 240-point k-mesh for the field's response in a reduced basis): 4.2 min on 16 vCPUs (Intel Xeon)."]}}